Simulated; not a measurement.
{"formula": "EuInGe2O7", "space_group": "C2", "property": "magnetic ground state among collinear orders", "method": {"name": "r²SCAN", "program": "dft", "known_error": "On compounds whose moments are Eu's in our tests, it told rightly whether a magnet has a net moment or is an antiferromagnet in 40 of 65, gave a net moment to 25 of the 51 antiferromagnets, and gave moments to all 6 that have no magnetic order. Its competing phases and elements may have used any of our builds. Put on one zero, their energies agreed within 0.13 meV per atom in nine of ten, but about one magnetic run in fifty ended in another state."}, "notes": ["The moments are spins alone, and a site's is that within a sphere whose radius is about 0.4 of its atom's shortest bond.", "r²SCAN puts Eu's filled 4f levels too high, which narrows the gap of a compound of divalent Eu or closes it, and its volume can be 5% too small. It also binds trivalent Eu too weakly, by about 0.6 eV for each Eu atom beyond its usual error, in our test against measurement.", "Beside the open 4f shell of trivalent Ce, Eu or Yb, the gap in r²SCAN usually opens at the 4f levels, and was 4 to 8 times too narrow in our tests on five oxides."], "caution": "Some of these results are doubtful; see the notes after them.", "values": {"magnetic_order": "ferromagnetic", "kind_of_order_is_decided_in_this_method": false, "net_moment_μB_per_formula_unit": 6.0, "magnetisation_T": 0.47, "site_moments_μB": {"Eu": 5.93}, "list_of_orders": [{"order": "parallel spins", "energy_meV_per_magnetic_atom": 0}, {"order": "spins opposed in all of the Eu–Eu pairs at 4.87 Å and all at 5.70 Å", "energy_meV_per_magnetic_atom": 0.4}, {"order": "spins opposed in all of the Eu–Eu pairs at 4.87 Å and half at 5.70 Å", "energy_meV_per_magnetic_atom": 0.4}, {"order": "spins opposed in none of the Eu–Eu pairs at 4.87 Å and half at 5.70 Å", "energy_meV_per_magnetic_atom": 0.4}]}, "structure": {"cell": {"a": 6.975, "b": 9.017, "c": 4.871, "beta": 101.04}, "sites": [["Eu", "2a", 0, 0, 0], ["In", "2a", 0, 0.6079, 0], ["Ge", "4c", 0.2241, 0.2913, 0.4143], ["O", "2b", 0, 0.2329, 0.5], ["O", "4c", 0.1083, 0.7996, 0.2713], ["O", "4c", 0.2149, 0.4552, 0.2208], ["O", "4c", 0.2385, 0.6375, 0.7894]], "relaxed_in": "r²SCAN", "starting_structure": "a calculated one from the Alexandria database"}, "ground_state": {"method": "r²SCAN", "program": "dft", "energy_above_hull_meV_per_atom": 19}, "notes_on_the_results": {"notes": ["By their coarse meshes of k-points, the list's energies can be several meV off.", "The lowest orders that were compared lie within 1 meV per magnetic atom of each other, so in this method the crystal would order only below about 10 K, if at all, unless other pairs of spins couple more strongly.", "Its Eu has a moment of about 6 μB, which marks it as trivalent, or nearly so. The real trivalent ion has no moment in its ground state, since its orbital moment, which is left out here, cancels its spin. r²SCAN also puts its one empty majority-spin 4f level at or just above the Fermi level, which closes any real gap or makes it far too narrow.", "The magnetic order is undecided, since the lowest states are too close to rank with confidence. One of them has opposed spins and no net moment, and the values are for another.", "This is the lowest state found from six collinear starts. The list's distances and energies, per Eu, are from rougher runs with fewer k-points, on the structure relaxed from parallel spins. With the full k-points, and relaxed only where that promised a gain, the best other state lies 0.4 meV per Eu higher. The gap depends on the order: in r²SCAN and on the same k-points, another state, with opposed spins and no net moment, has a gap that is 0.10 eV wider. The list leaves out further states, from +0.5 up."]}}